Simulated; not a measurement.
{"formula": "KBr", "space_group": "Fm-3m", "property": "sound speeds, the Debye temperature, and rough estimates of the thermal conductivity", "method": {"name": "Christoffel's equation for sound, starting from the crystal as relaxed in vdW-DF-cx", "program": "VASP 6.6.1", "run_in": "vdW-DF-cx", "by_quantity": ["Debye temperature, longitudinal speed of sound, transverse speed of sound: vdW-DF-cx, from the elastic constants"], "in_general": "The elastic constants, from strained cells in the ground state's own method, give the speeds and the Debye temperature. Cahill's model gives the conductivity of a glass, and Slack's formula a rough one for the crystal, with no scattering calculated and the anharmonicity guessed from Poisson's ratio. In our test on 51 measured crystals, with r²SCAN's elastic constants, Slack's was typically off by a factor of 2.6, either way. The ground state's own program gives the stresses. Our own scripts fit the elastic constants to them, and apply the published formulas."}, "structure": {"cell": {"a": 6.601}, "sites": [["K", "4a", 0, 0, 0], ["Br", "4b", 0.5, 0.5, 0.5]], "relaxed_in": "vdW-DF-cx", "starting_structure": "a measured one from the Crystallography Open Database"}, "values": {"longitudinal_sound_speed_of_a_polycrystal_in_km/s": 3.03, "shear_sound_speed_of_a_polycrystal_in_km/s": 1.71, "Debye_mean_of_the_sound_speeds_in_km/s": 1.82, "highest_sound_speed_in_any_direction_in_km/s": 3.64, "lowest_sound_speed_in_any_direction_in_km/s": 1.31, "acoustic_impedance_of_a_polycrystal_in_MRayl": 8.3, "Debye_temperature_from_the_elastic_constants_in_K": 164, "least_lattice_thermal_conductivity_at_300_K_by_Cahill's_model_in_W/(m_K)": 0.32, "lattice_thermal_conductivity_at_300_K_by_Slack's_formula_in_W/(m_K)": 2.3}, "notes_on_the_results": {"notes": ["Sound, from the elastic constants by VASP's vdW-DF-cx: in a polycrystal 3.03 km/s lengthwise and 1.71 in shear, from a bulk modulus of 14.5 GPa, a shear modulus of 8.0 GPa and a density of 2.75 g/cm³. Its acoustic impedance is 8.3 MRayl.", "The three waves' speeds in km/s are 3.64, 1.31 and 1.31 along a. Over all directions they range from 1.31 to 3.64.", "Debye temperature: 164 K, from a mean speed of 1.82 km/s, which is over the single crystal's directions and weights the slowest waves most.", "Cahill's model gives 0.32 W/(m K) at 300 K for the conductivity that its lattice would have as a glass, which is roughly the least that it could have.", "Slack's formula gives 2.3 W/(m K) at 300 K, for 2 atoms in the primitive cell and a Grüneisen parameter of 1.58, which is only guessed from Poisson's ratio, 0.27. No scattering of phonons was calculated."]}, "run_times": {"this_calculation": ["The learned potential PET-OMat, finite-difference Hessian to precondition DFT's relaxation, 2 runs (2 atoms): 1 s each on 4 vCPUs (AMD EPYC).", "VASP, vdW-DF-cx relaxation in a fixed cell for the elastic constants, 2 runs (2 atoms, 6×6×6 k-mesh, 1 step): 26 to 28 s each on 16 vCPUs (AMD EPYC).", "Together these used 15 vCPU-minutes."]}}